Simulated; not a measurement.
{"formula": "Er2HfS5", "space_group": "Pnma", "property": "point defect", "of": {"defect": "Er on Hf's site"}, "method": {"name": "r²SCAN supercell at one k-point, searched from several starting structures in PBEsol, corrected for its size, and set against HSE06's band edges, with the 4f electrons of Er held in the core, as many as Er³⁺ has", "program": "VASP 6.6.1, with our DFT code for the band edges and the permittivity, and pydefect 0.10.1 for the correction", "known_error": "This sort of defect wasn't checked systematically, but donors' levels deeper than 0.1 eV were 0.4 eV from measured ones on average, and anion vacancies' 0.6 eV; any level at which the 4f shell of Er gains or loses an electron is missing, and so is any charge that needs one, and localised holes were up to 0.8 eV too deep; formation energies were 0.5 eV off for Schottky and Frenkel pairs, nearly all in halides, and a like calculation of neutral oxygen vacancies was 0.8 eV off."}, "notes": ["Charges from +1 to −1 were calculated, in a supercell of 64 atoms whose images lie 10.5 Å apart. There, at one mean-value k-point, away from Γ, VASP relaxed nine defect structures with PBEsol, and then, with r²SCAN, the best at each charge that the defect held. A relaxation stops, often at its first step in the second functional, once it is predicted to gain under 4 meV more in the first or 8 meV in the second, and that gain is counted. One that runs out of steps may have up to 50 meV left. The size correction (after Kumagai and Oba) uses a static permittivity of 16.8 to 19.1 by axis.", "Only the nearest neighbours are listed, so longer bonds may be left out.", "The remaining notes are on the crystal's structure and ground state.", "Er is calculated as trivalent, with its 4f electrons held in the core, so their moment and levels are left out. Its PAW file is pslibrary's, regenerated with an added f projector that was set by agreement with VASP.", "The gap in r²SCAN is typically 20 to 30% too narrow, by our tests.", "The ground state's values with spin–orbit coupling are our DFT code's without it, plus the changes that VASP finds in r²SCAN, since our DFT code can't add it with our PAW files that hold 4f electrons in the core."], "caution": "Some of these results are doubtful; see the notes after them.", "values": {"host_band_gap_eV": 2.08, "stable_charges": [0, -1], "further_charges_may_be_stable": true, "transition_levels": [{"charges": "0/-1", "above_valence_band_eV": 0.06, "below_conduction_band_eV": 2.02}], "formation_energy_with_fermi_level_at_valence_band_top_eV": {"+1": 1.43, "0": 1.39, "-1": 1.45}, "formation_energy_with_fermi_level_in_mid_gap_eV": 0.41, "growth_for_these_energies": {"favours_the_defect": "most", "chemical_potentials_from_elements_at_0_K_eV": {"Er": -5.91, "Hf": -5.27}, "in_equilibrium_with": ["the phases into which the crystal would decompose, in its place", "solid Er₂S₃ (structure by analogy)", "solid HfS₂ from the Materials Project", "solid HfS₃ from the Materials Project"]}, "opposite_growth": {"chemical_potentials_from_elements_at_0_K_eV": {"Er": -3.13, "Hf": -1.56}, "in_equilibrium_with": ["the phases into which the crystal would decompose, in its place", "solid Er₂S₃ (structure by analogy)", "solid HfS₂ from the Materials Project", "solid ErHf₄S₈ (structure by analogy)"], "adds_to_formation_energy_eV": 0.93}, "unpaired_electrons_outside_4f_shells": {"0": 1, "-1": 0}}, "structure": {"cell": {"a": 11.498, "b": 7.657, "c": 7.207}, "sites": [["Er", "8d", 0.1793, 0.003, 0.0191], ["Hf", "4c", 0.4951, 0.25, 0.0757], ["S", "4c", 0.2078, 0.25, 0.3081], ["S", "4c", 0.3193, 0.25, 0.8299], ["S", "4c", 0.497, 0.25, 0.4485], ["S", "8d", 0.0956, 0.036, 0.6598]], "relaxed_in": "r²SCAN", "starting_structure": "a calculated one from the Materials Project"}, "ground_state": {"method": "r²SCAN", "program": "our DFT code", "energy_above_hull_meV_per_atom": 25, "magnetic_order_without_4f_moments": "none"}, "notes_on_the_results": {"notes": ["Aligned by the mean electrostatic potential, HSE06's valence-band top lies 0.35 eV below r²SCAN's, and its conduction-band bottom 0.12 eV above r²SCAN's, whose gap is 1.60 eV with the supercell's settings. These values leave out spin–orbit coupling, which narrows the ground state's gap by 0.05 eV. The 4f electrons of Er are held in the core, so any band edge, level or trapping that they would bring is left out. Unless it is said below, a deep level stays put while those edges move, so its depth changes by that edge's shift.", "At the level (0/−1) the hole is localised on a single S (one with 5 Er neighbours), though it is at the point of spreading. Its energy is taken from the orbital that it empties, in the distorted cell with that orbital filled, since r²SCAN would spread it out, and moves with the valence-band top from r²SCAN to HSE06. In our tests holes that spread this far over their neighbours came out 0.2 to 0.3 eV too deep in a cell of the usual size. So this acceptor may really be shallow. It isn't known whether the defect can turn positive, since no starting structure put a second hole into the first one's distortion.", "At a charge of −1, it has 7 S at 2.61 to 2.80 Å, where Hf had 7 S at 2.50 to 2.69 Å. At a charge of 0 the defect has the localised hole. 33% of its orbital is on one S, with 12% on another S nearby. The first S's 5 bonds to Er, of 2.80 to 2.83 Å, change by between −0.03 and +0.21 Å.", "At a charge of +1 it or the atoms near it can rearrange, but the best such structure that was found misses being stable by 0.04 eV where it comes nearest: it has 7 S at 2.49 to 2.79 Å, where Hf had 7 S at 2.50 to 2.69 Å, and lies 0.3 Å off the site, and two S have formed a bond of 2.14 Å.", "These energies put the crystal 25 meV per atom above its competing phases of other formulas, which is within the functional's error, so it is taken as level with them, which narrows the chemical potentials' range or fixes them.", "These further numbers aren't settled. The distortion that traps the hole costs 0.54 eV, so that its light would peak at 1.48 eV.", "With the Fermi level less than 0.62 eV below the conduction-band bottom its energy is below zero, so it would form until it had pushed the Fermi level back."]}, "run_times": {"this_property": ["Our DFT code, r²SCAN single point (32 atoms, 18 k-points): 33 s on 4 vCPUs (Intel Xeon).", "Our DFT code, HSE06 single point (32 atoms, 18 k-points): 3.0 min on 32 vCPUs (Intel Xeon).", "Our DFT code, r²SCAN single point with band energies (32 atoms, 32 k-points, bands at 4 k-points): 16 s on 16 vCPUs (AMD EPYC).", "Our DFT code, r²SCAN DFPT Γ-point phonons, permittivity and Born charges with their ground state (32 atoms, 24 k-points, 144-point k-mesh for the field's response in a reduced basis): 31 min on 16 vCPUs (AMD EPYC).", "pydefect, finite-size charge corrections, 12 runs: 2 to 4 s each on 4 vCPUs, summing to 33 s.", "Its runs, timed or not, include those on the perfect crystal, and any on an element, but not those behind its hull of competing phases."]}}